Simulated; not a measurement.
{"defect": "a vacancy of O", "passivant": "N", "place": "2.0 Å into the amorphous HfO₂ from interface 1, amorphous HfO₂ under amorphous SiO₂", "stack": "amorphous HfO₂ on amorphous SiO₂", "series": ["the passivants of one O vacancy (at O114, a vacancy of O) in a stack of amorphous HfO₂ on amorphous SiO₂, by the passivant", "N at the O vacancy of amorphous HfO₂ in a stack of amorphous HfO₂ on amorphous SiO₂, by its depth at interface 1, amorphous HfO₂ under amorphous SiO₂"], "model": "The clean cell has 225 atoms and is 11.0 × 11.0 Å in the plane. It repeats 12 Å of amorphous HfO₂ and 12 Å of amorphous SiO₂, with no vacuum. The periodic stack has 12 Å of amorphous HfO₂ and 12 Å of amorphous SiO₂, with two abrupt interfaces and no hydrogen. Both glasses were melted and quenched together, with walls to keep their cations from mixing, on the learned potential NEP89, and then annealed on the learned potential PET-MAD, while a restraint kept the layers from polarising along the normal. This one was chosen from 12 that r²SCAN relaxed, by their energies, gaps, built-in fields and odd coordinations. r²SCAN aged it by keeping whichever of 441 local disturbances lowered it, and relaxed its atoms and its period at a fixed area. It is one model of many possible local structures.", "method": "Plane-wave PAW DFT in our DFT code, with waves that fade out about a cutoff of 510 eV and end at 561, the one k-point (¼, ¼, ¼) and 0.01 eV of Gaussian smearing. The meta-GGA r²SCAN and the screened hybrid HSE06 each relaxed all the atoms, at a fixed lattice. The learned potential PET-MAD, which knows no charge, relaxed 70 starts of the bare defect and 46 with the passivant, and proposed their forms. Rough neutral single points, and then the relaxed states' orbitals, suggested which charges could be stable with the Fermi level between about -0.8 and 6.7 eV on HSE06's scale below. No charge past ±4 was tried, nor past ±2 in a cell that differs from the clean one only by an O atom or an added H. This case is an exception, as its search went on to +5. r²SCAN relaxed the likeliest forms, and any that were built by rule, with the charge +2, +1, 0, −1 or −2 when bare and +5, +4, +3, +2, +1, 0 or −1 with the passivant. In each charge that the bare defect or the passivated one held, it also relaxed any new form among the lowest two that another learned potential found from those forms and 32 or more distortions. For the bare and the passivated defect that search had two rounds, whose starts and forms are counted together, repeats included. The second had more and other distortions, and handed up to twice as many forms to r²SCAN. In the end, in the model of the images, one Gaussian and its dipole were replaced, unless that gave a lower energy, by three Gaussian charges of either sign, at the defect's centre and 4 Å above and below it, which add up to its own and are fitted to the far atoms' potential. The forms were then ranked again. HSE06 relaxed the lowest of them, and further starts. Each charge's lowest state was then solved again with a free spin and a search for lower electronic states. A charge counts only if it stays at the defect, and its periodic images are removed by this study's own solution of Komsa and Pasquarello's model for layered dielectrics. The single points are only of the charges that HSE06 holds. So small a cell can't show a shallow level. A layer's band edges are calculated apart, in the same functional on a k-mesh, and lined up by the potential at its inner atoms. They are the bulk material's, and lack a thin layer's confinement, though a monolayer's are those of the lone sheet. A crystal's have r²SCAN's shift from spin–orbit coupling, which nothing else has, and a glass's lie in the tails of its bands. No energy has vibrations or temperature.", "known_errors": "Against 10 measured activation energies of H₂'s reaction with dangling bonds and of the H's loss, with zero-point terms, HSE06 was 0.35 eV off on average (16% of their size). That missed our marks, but beat predicting no change between like cases. The others' mean misses were: HISS 0.36 eV (17%), r²SCAN 0.39 eV (18%). At the Si and Ge of a channel, its barriers counted from H₂ in the gas were on average 0.33 eV too low (21%), and its energies to free an H atom 0.48 eV too high (18%). Some of the measured barriers count from H₂ dissolved in the oxide, which could move that first error by 0.1 eV (6%) either way. Those are all in Si, SiGe, SiC or SiO₂, and no other material's, passivant's or step's energy was checked. r²SCAN's anharmonic X–H stretches were on average 2.6% from 12 measured ones, some of them on free surfaces. That failed our check, as it did no better between like cases than predicting no change. Against 10 measured levels of dangling bonds at Si and SiC under SiO₂, HSE06 was 0.58 eV off on average (28% of the gap). That failed our check, as it did no better between like cases than predicting no change. On Si its +1/0 levels were on average 0.31 eV too low (28%), and its 0/−1 levels 0.13 eV too high (12%). On SiC those of a C adatom over a second-layer C, which may not be the measured centre, were 2.01 eV too high (62%). Against 46 measured levels of main-group defects in bulk crystals, placed in the middle of such stacks' channels, HSE06 gave a value for 43, and was 0.13 eV off on average (7% of the gap). That missed our marks, but beat predicting no change between like cases. Against 24 measured levels of transition metals placed likewise, HSE06 was 0.18 eV off on average (13% of the gap). That passed our check. Against 9 measured levels in insulators, which are less surely assigned, HSE06 gave a value for 7, and was 0.54 eV off on average (8% of the insulator's calculated gap), mostly too low. That missed our marks, but beat predicting no change between like cases. Against 36 measured valence offsets at insulators, HSE06 was 0.73 eV off on average (36% of their size), mostly too low. That missed our marks, but beat predicting no change between like cases. HSE06's isotropic hyperfine couplings were a median of 22% from 9 measured ones. That missed our marks, but beat predicting no change between like cases. This stack's HSE06 barrier for holes from amorphous HfO₂ into amorphous SiO₂, as a mean over its interfaces, is 0.37 eV (36%) under the median of 2 laboratories' measurements. A 4×4 k-mesh moved r²SCAN's formation energies of seven defects by up to 0.03 eV (about 1%) in a stack on Si that is 12 Å wide, and a Si vacancy's by 0.18 eV (about 5%) in one of 11 Å. The search for forms had one round unless the method says two, and it can miss a lower one, above all in a glass. After one round, a harder search put some charge over 0.1 eV lower in r²SCAN in 18 of 70 random defects, by 0.55 eV on average (19% of those formation energies) and up to 1.3. After two, a third round did so in 8 of 50 others, by 0.47 eV on average (23% of those formation energies) and up to 1.0. A state with fewer than two unpaired electrons had our DFT code's light search for lower electronic states, and its standard one lowered none of 180 such states. In 139 defects, VASP's r²SCAN levels on the same structures differed by 0.02 eV on average (0.8% of the first layer's HSE06 gap). In 73 cases drawn at random, a wider search from another seed found a passivated form over 0.1 eV lower in r²SCAN for 21, by up to 3.44 eV (74% of its binding energy). In 69 cases, VASP's r²SCAN binding energy on the same structures differed by 0.03 eV on average (0.5%).", "notes": ["In HSE06's charge +5 the passivant has left the vacancy's neighbours, and bonds only to O210. The vacancy has itself moved or spread, so that charge's energies and levels include a rearrangement, which the bare defect's may lack. ", "In HSE06's charge +4 the passivant has left the vacancy's neighbours, and bonds only to O210. That charge's energies and levels are those of the open vacancy with the passivant beside it.", "Where a charge has rebonded, that goes into its binding and reaction energies too.", "Bare: In HSE06's charge +2 every held start rebonded, so that the defect left the site at which it was made, or spread into the glass. A level to a charge that stayed includes that rearrangement, which needn't be undone when the carrier returns.", "Bare: In r²SCAN charge +1 lies 0.62 eV lower, by its relaxation alone, once the defect has moved to a site nearby, which isn't counted here.", "Bare: No vacancy was annealed. An ionic glass can close up around an ionised one, so charge +2 may reach lower forms, which would raise its levels. In two bulk cells of amorphous IGZO, anneals gained 0.5 to 0.9 eV, though much of that may have been the glass's own ageing.", "Bare: A level within about 1 eV of an edge of amorphous HfO₂ may be that of a carrier which the glass traps by itself, beside the defect.", "With the passivant: In HSE06's charge +5 every held start rebonded, so that the defect left the site at which it was made, or spread into the glass. A level to a charge that stayed includes that rearrangement, which needn't be undone when the carrier returns.", "With the passivant: In r²SCAN charge +4 lies 0.48 eV lower, by its relaxation alone, once the defect has moved to a site nearby, which isn't counted here.", "With the passivant: In HSE06 these atoms have left their sites in the clean stack, by up to 1.7 Å: in charge +4 and +3, Hf36. The energies and levels of such a charge include that rearrangement.", "With the passivant: In charge +5 and +3 the atoms ended in different forms in HSE06 and r²SCAN, so part of their difference is one of structure.", "With the passivant: In HSE06 the far atoms' potential fits the model of charge +5 poorly, so its correction is less sure.", "With the passivant: A level within about 1 eV of an edge of amorphous HfO₂ may be that of a carrier which the glass traps by itself, beside the defect."], "conventions": "Edges, levels and orbitals count from each functional's own valence edge of amorphous HfO₂, where that layer comes nearest to the bare defect. A built-in field makes that edge vary with depth, which moves any energy that changes the charge. A binding energy is what it takes to remove the passivant, and a reaction energy is negative where passivation gives energy off. An energy at an edge or at mid-gap has the Fermi level there in amorphous HfO₂, and each defect in its lowest held charge. Atoms keep their numbers in the clean stack, added ones follow those, and z runs across the layers. Each near atom is at its periodic image nearest the defect, so a bond may cross the cell's edge. An IAO charge is an atom's charge in our DFT code's intrinsic atomic orbitals.", "band_edges_eV": {"HSE06": {"amorphous HfO₂": {"valence": 0.0, "conduction": 5.55}, "amorphous SiO₂": {"valence": -0.8, "conduction": 6.67}}, "HISS": {"amorphous HfO₂": {"valence": 0.0, "conduction": 6.36}, "amorphous SiO₂": {"valence": -0.91, "conduction": 7.63}}, "TASK": {"amorphous HfO₂": {"valence": 0.0, "conduction": 5.32}, "amorphous SiO₂": {"valence": -0.82, "conduction": 7.68}}, "r²SCAN": {"amorphous HfO₂": {"valence": 0.0, "conduction": 4.44}, "amorphous SiO₂": {"valence": -0.72, "conduction": 5.64}}}, "binding_energy_eV": {"against a free N atom": {"with both in charge +2": {"HSE06": 1.24, "HISS": 1.0, "r²SCAN": 1.3}, "with both in charge +1": {"HSE06": 4.16, "HISS": 3.93, "r²SCAN": 4.08}, "with both in charge 0": {"HSE06": 6.02, "HISS": 6.11, "r²SCAN": 6.29}, "with both in charge −1": {"HSE06": 9.49, "HISS": 9.67, "r²SCAN": 9.57}, "at the valence edge": {"HSE06": 4.48, "HISS": 5.39, "r²SCAN": 2.35}, "at mid-gap": {"HSE06": 5.13, "HISS": 4.53, "r²SCAN": 5.92}, "at the conduction edge": {"HSE06": 8.86, "HISS": 8.96, "r²SCAN": 9.24}}}, "reaction_energy_at_mid-gap_eV": {"exchanging atoms with N₂ molecules": {"HSE06": -0.23, "HISS": 0.16, "r²SCAN": -1.13}, "from NH₃, giving off 3/2 H₂": {"HSE06": 0.89, "HISS": 1.39, "r²SCAN": -0.14}}, "effect on the gap of amorphous HfO₂": {"bare, it has a deep level in the gap, with a charge that has rebonded; with the passivant, it has a deep level in the gap, with a charge that has rebonded, but in charge +5 and +4 the passivant has left the vacancy, though the search didn't reach charge +7, which may be lower": ["HSE06", "HISS"], "bare, it has a deep level in the gap, with a charge that has rebonded; with the passivant, it has a deep level in the gap, but in charge +4 the passivant has left the vacancy, though the search didn't reach charge +7, which may be lower": ["TASK", "r²SCAN"]}, "lowest_held_charges_as_the_Fermi_level_rises_through_that_gap": {"bare": {"HSE06": ["+2", "0", "−1", "−2"], "HISS": ["+2", "0", "−1", "−2"], "TASK": ["+2", "0", "−1", "−2"], "r²SCAN": ["+2", "0", "−1", "−2"]}, "passivated": {"HSE06": ["+5", "+4", "+3", "+1", "−1"], "HISS": ["+5", "+4", "+3", "+2", "−1"], "TASK": ["+4", "−1"], "r²SCAN": ["+4", "+3", "+2", "−1"]}}, "charge_transition_levels_eV": {"bare": {"+2/+1, which are never the lowest together in HSE06": {"HSE06": 4.32, "HISS": 4.95, "TASK": 3.86, "r²SCAN": 3.52}, "+2/0": {"HSE06": 4.0, "HISS": 4.65, "TASK": 3.55, "r²SCAN": 3.23}, "+1/0, which are never the lowest together in HSE06": {"HSE06": 3.68, "HISS": 4.36, "TASK": 3.25, "r²SCAN": 2.95}, "0/−1": {"HSE06": 4.7, "HISS": 5.37, "TASK": 4.12, "r²SCAN": 3.84}, "−1/−2": {"HSE06": 4.92, "HISS": 5.65, "TASK": 4.56, "r²SCAN": 4.11}}, "passivated": {"+5/+4": {"HSE06": 0.59, "HISS": 0.87, "TASK": -0.29, "r²SCAN": -0.03}, "+4/+3": {"HSE06": 1.26, "HISS": 1.69, "TASK": 1.15, "r²SCAN": 0.41}, "+3/+2, which are never the lowest together in HSE06": {"HSE06": 1.4, "HISS": 1.84, "TASK": 0.43, "r²SCAN": 0.64}, "+3/+1": {"HSE06": 1.39, "HISS": 1.93, "TASK": 0.63, "r²SCAN": 0.69}, "+2/+1, which are never the lowest together in HSE06": {"HSE06": 1.39, "HISS": 2.02, "TASK": 0.84, "r²SCAN": 0.73}, "+2/−1": {"HSE06": 1.48, "HISS": 2.0, "TASK": 0.8, "r²SCAN": 0.68}, "+1/0, which are never the lowest together in HSE06": {"HSE06": 1.82, "HISS": 2.18, "TASK": 0.97, "r²SCAN": 0.74}, "+1/−1": {"HSE06": 1.52, "HISS": 1.99, "TASK": 0.78, "r²SCAN": 0.66}, "0/−1, which are never the lowest together in HSE06": {"HSE06": 1.23, "HISS": 1.81, "TASK": 0.59, "r²SCAN": 0.57}}}, "agreement_of_the_functionals": {"spread_of_the_binding_energy_at_mid-gap": "1.39 eV, or 27% of HSE06's binding energy", "all_give_the_reaction_with_the_elements_one_sign": false}, "bare_at_mid-gap_in_HSE06": [{"charge": "+2", "net_spin_moment_mu_B": 0, "atoms": [{"atom": "Hf36", "bonds_angstrom": {"O210": 1.943, "O44": 1.944, "O177": 2.109, "O179": 2.153, "O207": 2.186, "O88": 2.363}, "iao_charge": 1.62, "iao_charge_in_the_clean_stack": 1.56}, {"atom": "Hf25", "bonds_angstrom": {"O64": 2.031, "O78": 2.061, "O198": 2.097, "O177": 2.098, "O100": 2.125, "O220": 2.139}, "iao_charge": 1.53, "iao_charge_in_the_clean_stack": 1.5}, {"atom": "Hf3", "bonds_angstrom": {"O80": 1.907, "O79": 2.019, "O78": 2.03, "O120": 2.08, "O109": 2.149}, "iao_charge": 1.54, "iao_charge_in_the_clean_stack": 1.56}, {"atom": "Hf40", "bonds_angstrom": {"O46": 1.987, "O50": 2.014, "O222": 2.052, "O78": 2.293, "O198": 2.312, "O207": 2.385}, "iao_charge": 1.71, "iao_charge_in_the_clean_stack": 1.68}, {"atom": "Hf9", "bonds_angstrom": {"O160": 2.0, "O184": 2.029, "O56": 2.081, "O113": 2.091, "O163": 2.133, "O100": 2.81}, "iao_charge": 1.61, "iao_charge_in_the_clean_stack": 1.58}, {"atom": "O204", "bonds_angstrom": {"Hf13": 2.064, "Hf12": 2.073, "Hf11": 2.136}, "bond_angles_degrees": [93.0, 128.9, 134.3], "iao_charge": -0.77, "iao_charge_in_the_clean_stack": -0.78}, {"atom": "Hf11", "bonds_angstrom": {"O181": 1.998, "O84": 2.047, "O194": 2.116, "O204": 2.136, "O163": 2.149, "O65": 2.205}, "iao_charge": 1.6, "iao_charge_in_the_clean_stack": 1.6}, {"atom": "O69", "bonds_angstrom": {"Hf20": 2.069, "Hf34": 2.112, "Hf8": 2.149}, "bond_angles_degrees": [97.8, 104.0, 111.9], "iao_charge": -0.79, "iao_charge_in_the_clean_stack": -0.83}], "distances_across_the_defect_angstrom": {"Hf25–Hf40": 3.41, "Hf25–Hf3": 3.55, "Hf3–Hf40": 3.88, "Hf36–Hf25": 3.91, "Hf36–Hf40": 4.02, "Hf36–Hf3": 4.8}, "new_bonds_angstrom": {"Hf9–O100": 2.81, "Hf14–O50": 2.36, "Hf36–O88": 2.36, "Hf36–O179": 2.15, "Hf39–O105": 2.63, "Hf40–O78": 2.29}, "broken_bonds_angstrom": {"Hf9–O204": 2.98, "Hf11–O69": 3.13, "Hf17–O78": 5.01, "Hf20–O50": 2.96, "Hf28–O89": 3.01, "Hf36–O162": 3.32}, "largest_move_of_a_host_atom_angstrom": {"within 5 Å": 2.41, "beyond": 0.37}, "localised_orbitals": [{"eV": 4.7, "spin": "both", "filling": 0.0, "share_on_the_near_atoms": 0.6, "largest_shares": {"Hf25": 0.24, "Hf3": 0.12, "O78": 0.08, "O220": 0.07}}], "included_correction_for_periodic_images_eV": 0.18}], "passivated_in_HSE06": [{"charge": "+5", "net_spin_moment_mu_B": 0, "atoms": [{"atom": "N226", "bonds_angstrom": {"O210": 1.086}, "iao_charge": 0.4}, {"atom": "Hf1", "bonds_angstrom": {"O224": 1.887, "O215": 2.019, "O47": 2.04, "O79": 2.094, "O43": 2.156}, "iao_charge": 1.54, "iao_charge_in_the_clean_stack": 1.58}, {"atom": "O210", "bonds_angstrom": {"N226": 1.086}, "iao_charge": 0.16, "iao_charge_in_the_clean_stack": -0.72}, {"atom": "Hf9", "bonds_angstrom": {"O184": 2.001, "O160": 2.022, "O113": 2.051, "O163": 2.062, "O56": 2.115}, "iao_charge": 1.6, "iao_charge_in_the_clean_stack": 1.58}, {"atom": "O204", "bonds_angstrom": {"Hf12": 2.088, "Hf11": 2.103, "Hf13": 2.116}, "bond_angles_degrees": [99.3, 122.8, 132.5], "iao_charge": -0.77, "iao_charge_in_the_clean_stack": -0.78}, {"atom": "Hf11", "bonds_angstrom": {"O194": 2.008, "O181": 2.034, "O84": 2.094, "O204": 2.103, "O65": 2.146, "O163": 2.3}, "iao_charge": 1.61, "iao_charge_in_the_clean_stack": 1.6}, {"atom": "O69", "bonds_angstrom": {"Hf20": 2.086, "Hf34": 2.108, "Hf8": 2.121}, "bond_angles_degrees": [96.7, 104.8, 106.2], "iao_charge": -0.77, "iao_charge_in_the_clean_stack": -0.83}, {"atom": "Hf12", "bonds_angstrom": {"O70": 2.019, "O221": 2.027, "O204": 2.088, "O65": 2.094, "O99": 2.099, "O74": 2.617}, "iao_charge": 1.6, "iao_charge_in_the_clean_stack": 1.57}], "new_bonds_angstrom": {"Hf12–O74": 2.62, "Hf14–O171": 2.49, "Hf35–O120": 2.5, "Hf36–O88": 2.08, "Hf36–O179": 2.12, "Hf39–O105": 2.72, "Hf40–O78": 2.27, "O210–N226": 1.09}, "broken_bonds_angstrom": {"Hf1–O210": 3.24, "Hf9–O204": 3.05, "Hf11–O69": 3.07, "Hf12–O194": 3.23, "Hf17–O78": 4.99, "Hf28–O89": 2.97, "Hf36–O162": 3.76, "Hf36–O210": 4.39, "Hf40–O207": 2.92}, "largest_move_of_a_host_atom_angstrom": {"within 5 Å": 2.49, "beyond": 0.64}, "localised_orbitals": [{"eV": 1.68, "spin": "both", "filling": 0.0, "share_on_the_near_atoms": 0.98, "largest_shares": {"N226": 0.52, "O210": 0.34}}, {"eV": 2.23, "spin": "both", "filling": 0.0, "share_on_the_near_atoms": 0.97, "largest_shares": {"N226": 0.48, "O210": 0.28, "O162": 0.13}}], "included_correction_for_periodic_images_eV": 1.76}, {"charge": "+4", "net_spin_moment_mu_B": 1, "atoms": [{"atom": "N226", "bonds_angstrom": {"O210": 1.154}, "iao_charge": 0.17}, {"atom": "O210", "bonds_angstrom": {"N226": 1.154, "Hf1": 2.341}, "bond_angles_degrees": [127.4], "iao_charge": -0.12, "iao_charge_in_the_clean_stack": -0.72}, {"atom": "Hf9", "bonds_angstrom": {"O184": 2.022, "O160": 2.039, "O113": 2.078, "O56": 2.096, "O163": 2.154}, "iao_charge": 1.62, "iao_charge_in_the_clean_stack": 1.58}, {"atom": "O204", "bonds_angstrom": {"Hf13": 2.07, "Hf12": 2.077, "Hf11": 2.125}, "bond_angles_degrees": [92.7, 126.9, 135.6], "iao_charge": -0.77, "iao_charge_in_the_clean_stack": -0.78}, {"atom": "Hf11", "bonds_angstrom": {"O181": 2.001, "O84": 2.042, "O194": 2.12, "O204": 2.125, "O163": 2.175, "O65": 2.184}, "iao_charge": 1.61, "iao_charge_in_the_clean_stack": 1.6}, {"atom": "O69", "bonds_angstrom": {"Hf20": 2.041, "Hf34": 2.099, "Hf8": 2.151}, "bond_angles_degrees": [97.9, 103.7, 121.7], "iao_charge": -0.77, "iao_charge_in_the_clean_stack": -0.83}, {"atom": "Hf17", "bonds_angstrom": {"O194": 1.926, "O56": 2.036, "O219": 2.045, "O211": 2.071, "O220": 2.147}, "iao_charge": 1.57, "iao_charge_in_the_clean_stack": 1.56}, {"atom": "O78", "bonds_angstrom": {"Hf3": 1.935, "Hf25": 1.945}, "bond_angles_degrees": [139.1], "iao_charge": -0.7, "iao_charge_in_the_clean_stack": -0.78}], "new_bonds_angstrom": {"Hf14–O50": 2.24, "Hf36–O88": 2.11, "Hf36–O179": 2.11, "Hf39–O105": 2.45, "O210–N226": 1.15}, "broken_bonds_angstrom": {"Hf9–O204": 2.97, "Hf11–O69": 3.27, "Hf17–O78": 3.65, "Hf20–O50": 3.31, "Hf28–O89": 3.1, "Hf35–O43": 3.13, "Hf36–O162": 3.67, "Hf36–O210": 3.11}, "largest_move_of_a_host_atom_angstrom": {"within 5 Å": 1.66, "beyond": 0.76}, "hirshfeld_spins": {"N226": 0.58, "O210": 0.29}, "hyperfine_couplings_MHz": [{"atom": "O210", "isotope": "O-17", "isotropic": -26.9, "principal_values": [-135.4, 23.8, 30.8]}, {"atom": "N226", "isotope": "N-14", "isotropic": 17.1, "principal_values": [-23.4, -20.2, 94.9]}, {"atom": "Hf1", "isotope": "Hf-177", "isotropic": 23.8, "principal_values": [21.4, 21.8, 28.3]}, {"atom": "O80", "isotope": "O-17", "isotropic": -4.0, "principal_values": [-10.5, -0.8, -0.7]}], "localised_orbitals": [{"eV": -0.71, "spin": "up", "filling": 1.0, "share_on_the_near_atoms": 0.46, "largest_shares": {"N226": 0.23, "O210": 0.14, "O214": 0.04, "O75": 0.04}}, {"eV": 2.56, "spin": "up", "filling": 0.0, "share_on_the_near_atoms": 0.97, "largest_shares": {"N226": 0.54, "O210": 0.27}}, {"eV": 2.93, "spin": "down", "filling": 0.0, "share_on_the_near_atoms": 0.95, "largest_shares": {"N226": 0.51, "O210": 0.23}}, {"eV": 3.07, "spin": "down", "filling": 0.0, "share_on_the_near_atoms": 0.95, "largest_shares": {"N226": 0.54, "O210": 0.27}}], "included_correction_for_periodic_images_eV": 0.95}, {"charge": "+3", "net_spin_moment_mu_B": 0, "atoms": [{"atom": "N226", "bonds_angstrom": {"O210": 1.403, "O78": 1.479, "Hf3": 2.223}, "bond_angles_degrees": [65.9, 107.5, 122.6], "iao_charge": -0.18}, {"atom": "Hf9", "bonds_angstrom": {"O160": 1.993, "O184": 2.035, "O56": 2.081, "O113": 2.086, "O163": 2.135, "O100": 2.79}, "iao_charge": 1.59, "iao_charge_in_the_clean_stack": 1.58}, {"atom": "O204", "bonds_angstrom": {"Hf13": 2.07, "Hf12": 2.086, "Hf11": 2.131}, "bond_angles_degrees": [92.6, 128.4, 134.6], "iao_charge": -0.77, "iao_charge_in_the_clean_stack": -0.78}, {"atom": "Hf11", "bonds_angstrom": {"O181": 1.994, "O84": 2.044, "O204": 2.131, "O194": 2.135, "O163": 2.149, "O65": 2.192}, "iao_charge": 1.6, "iao_charge_in_the_clean_stack": 1.6}, {"atom": "O69", "bonds_angstrom": {"Hf20": 2.066, "Hf34": 2.113, "Hf8": 2.142}, "bond_angles_degrees": [96.4, 103.9, 115.7], "iao_charge": -0.78, "iao_charge_in_the_clean_stack": -0.83}, {"atom": "Hf17", "bonds_angstrom": {"O194": 1.929, "O219": 2.016, "O56": 2.029, "O211": 2.101, "O220": 2.137}, "iao_charge": 1.56, "iao_charge_in_the_clean_stack": 1.56}, {"atom": "O78", "bonds_angstrom": {"N226": 1.479, "Hf25": 2.072, "Hf3": 2.107}, "bond_angles_degrees": [74.3, 81.4, 122.1], "iao_charge": -0.49, "iao_charge_in_the_clean_stack": -0.78}, {"atom": "Hf20", "bonds_angstrom": {"O69": 2.066, "O109": 2.086, "O106": 2.092, "O195": 2.108, "O222": 2.109, "O91": 2.139}, "iao_charge": 1.55, "iao_charge_in_the_clean_stack": 1.57}], "new_bonds_angstrom": {"Hf3–N226": 2.22, "Hf9–O100": 2.79, "Hf14–O50": 2.22, "Hf36–O88": 2.2, "Hf36–O179": 2.11, "Hf39–O105": 2.6, "O78–N226": 1.48, "O210–N226": 1.4}, "broken_bonds_angstrom": {"Hf9–O204": 2.93, "Hf11–O69": 3.18, "Hf17–O78": 3.38, "Hf20–O50": 3.08, "Hf28–O89": 3.02, "Hf36–O162": 3.42}, "largest_move_of_a_host_atom_angstrom": {"within 5 Å": 1.25, "beyond": 0.46}, "localised_orbitals": [{"eV": -0.11, "spin": "both", "filling": 1.0, "share_on_the_near_atoms": 0.89, "largest_shares": {"N226": 0.42, "O210": 0.21, "O78": 0.1}}], "included_correction_for_periodic_images_eV": 0.59}, {"charge": "+2", "net_spin_moment_mu_B": 1, "atoms": [{"atom": "N226", "bonds_angstrom": {"O78": 1.378, "Hf3": 2.178, "Hf40": 2.556}, "bond_angles_degrees": [66.9, 129.8, 159.6], "iao_charge": -0.34}, {"atom": "Hf9", "bonds_angstrom": {"O160": 1.996, "O184": 2.027, "O56": 2.078, "O113": 2.106, "O163": 2.145, "O100": 2.739}, "iao_charge": 1.6, "iao_charge_in_the_clean_stack": 1.58}, {"atom": "O204", "bonds_angstrom": {"Hf13": 2.064, "Hf12": 2.072, "Hf11": 2.142}, "bond_angles_degrees": [92.3, 129.6, 134.5], "iao_charge": -0.77, "iao_charge_in_the_clean_stack": -0.78}, {"atom": "Hf11", "bonds_angstrom": {"O181": 1.994, "O84": 2.033, "O194": 2.139, "O204": 2.142, "O163": 2.144, "O65": 2.194}, "iao_charge": 1.6, "iao_charge_in_the_clean_stack": 1.6}, {"atom": "O69", "bonds_angstrom": {"Hf20": 2.07, "Hf34": 2.103, "Hf8": 2.129}, "bond_angles_degrees": [97.4, 103.9, 114.8], "iao_charge": -0.78, "iao_charge_in_the_clean_stack": -0.83}, {"atom": "Hf17", "bonds_angstrom": {"O194": 1.935, "O219": 2.01, "O56": 2.026, "O211": 2.11, "O220": 2.122}, "iao_charge": 1.56, "iao_charge_in_the_clean_stack": 1.56}, {"atom": "O78", "bonds_angstrom": {"N226": 1.378, "Hf25": 2.065, "Hf3": 2.071}, "bond_angles_degrees": [75.3, 79.0, 138.1], "iao_charge": -0.35, "iao_charge_in_the_clean_stack": -0.78}, {"atom": "Hf20", "bonds_angstrom": {"O69": 2.07, "O195": 2.093, "O109": 2.095, "O222": 2.1, "O106": 2.113, "O91": 2.136}, "iao_charge": 1.55, "iao_charge_in_the_clean_stack": 1.57}], "new_bonds_angstrom": {"Hf3–N226": 2.18, "Hf9–O100": 2.74, "Hf14–O50": 2.27, "Hf36–O88": 2.37, "Hf36–O179": 2.14, "Hf39–O105": 2.46, "Hf40–N226": 2.56, "O78–N226": 1.38}, "broken_bonds_angstrom": {"Hf9–O204": 2.98, "Hf11–O69": 3.23, "Hf17–O78": 3.73, "Hf20–O50": 3.07, "Hf28–O89": 3.09, "Hf36–O162": 3.3}, "largest_move_of_a_host_atom_angstrom": {"within 5 Å": 1.13, "beyond": 0.41}, "hirshfeld_spins": {"N226": 0.65, "O78": 0.21}, "hyperfine_couplings_MHz": [{"atom": "N226", "isotope": "N-14", "isotropic": 32.6, "principal_values": [-7.2, -4.6, 109.6]}, {"atom": "O78", "isotope": "O-17", "isotropic": -26.6, "principal_values": [-104.4, 10.4, 14.2]}, {"atom": "Hf3", "isotope": "Hf-177", "isotropic": -15.2, "principal_values": [-16.6, -15.8, -13.2]}, {"atom": "Hf25", "isotope": "Hf-177", "isotropic": -10.1, "principal_values": [-11.0, -10.6, -8.7]}], "localised_orbitals": [{"eV": -0.5, "spin": "down", "filling": 1.0, "share_on_the_near_atoms": 0.59, "largest_shares": {"N226": 0.29, "O78": 0.1, "O97": 0.05}}, {"eV": -0.47, "spin": "up", "filling": 1.0, "share_on_the_near_atoms": 0.64, "largest_shares": {"N226": 0.34, "O78": 0.17, "O97": 0.11}}, {"eV": 3.18, "spin": "down", "filling": 0.0, "share_on_the_near_atoms": 0.95, "largest_shares": {"N226": 0.56, "O78": 0.18}}], "included_correction_for_periodic_images_eV": 0.21}, {"charge": "+1", "net_spin_moment_mu_B": 0, "atoms": [{"atom": "N226", "bonds_angstrom": {"O222": 1.481, "Hf36": 2.149, "Hf3": 2.278, "Hf25": 2.467}, "bond_angles_degrees": [86.2, 97.3, 106.1, 108.7, 116.7, 141.1], "iao_charge": -0.62}, {"atom": "Hf20", "bonds_angstrom": {"O195": 2.043, "O50": 2.121, "O91": 2.127, "O106": 2.148, "O109": 2.152, "O69": 2.161}, "iao_charge": 1.57, "iao_charge_in_the_clean_stack": 1.57}, {"atom": "O222", "bonds_angstrom": {"N226": 1.481, "Hf40": 2.136, "Hf24": 2.223}, "bond_angles_degrees": [85.9, 116.0, 145.4], "iao_charge": -0.51, "iao_charge_in_the_clean_stack": -0.75}, {"atom": "Hf28", "bonds_angstrom": {"O75": 2.014, "O115": 2.025, "O216": 2.038, "O183": 2.047, "O92": 2.108, "O212": 2.37}, "iao_charge": 1.59, "iao_charge_in_the_clean_stack": 1.59}, {"atom": "O89", "bonds_angstrom": {"Hf26": 1.983, "Hf31": 2.25, "Hf2": 2.262}, "bond_angles_degrees": [86.5, 108.6, 147.7], "iao_charge": -0.78, "iao_charge_in_the_clean_stack": -0.8}, {"atom": "Hf33", "bonds_angstrom": {"O189": 2.012, "O107": 2.062, "O219": 2.111, "O77": 2.121, "O106": 2.15, "O215": 2.169}, "iao_charge": 1.56, "iao_charge_in_the_clean_stack": 1.56}, {"atom": "O195", "bonds_angstrom": {"Hf20": 2.043, "Hf24": 2.133, "Hf10": 2.374}, "bond_angles_degrees": [100.5, 113.6, 138.3], "iao_charge": -0.82, "iao_charge_in_the_clean_stack": -0.82}], "new_bonds_angstrom": {"Hf3–N226": 2.28, "Hf14–O171": 2.55, "Hf25–N226": 2.47, "Hf36–N226": 2.15, "Hf40–O209": 2.35, "O44–Si136": 1.95, "O222–N226": 1.48}, "broken_bonds_angstrom": {"Hf20–O222": 2.88, "Hf28–O89": 2.85, "Hf33–O195": 2.94}, "largest_move_of_a_host_atom_angstrom": {"within 5 Å": 1.01, "beyond": 0.65}, "localised_orbitals": [{"eV": -0.25, "spin": "both", "filling": 1.0, "share_on_the_near_atoms": 0.51, "largest_shares": {"N226": 0.23, "O222": 0.09, "O97": 0.08, "O105": 0.07}}, {"eV": 0.07, "spin": "both", "filling": 1.0, "share_on_the_near_atoms": 0.88, "largest_shares": {"N226": 0.36, "O222": 0.28, "O50": 0.06}}], "included_correction_for_periodic_images_eV": 0.05}, {"charge": "0", "net_spin_moment_mu_B": 1, "atoms": [{"atom": "N226", "bonds_angstrom": {"Hf36": 2.184, "Hf3": 2.244, "Hf25": 2.284, "Hf40": 2.288}, "bond_angles_degrees": [90.4, 99.9, 102.4, 102.6, 117.3, 137.0], "iao_charge": -0.74}], "new_bonds_angstrom": {"Hf3–N226": 2.24, "Hf25–N226": 2.28, "Hf36–N226": 2.18, "Hf40–N226": 2.29}, "largest_move_of_a_host_atom_angstrom": {"within 5 Å": 0.13, "beyond": 0.22}, "hirshfeld_spins": {"N226": 0.65, "O222": 0.11}, "hyperfine_couplings_MHz": [{"atom": "N226", "isotope": "N-14", "isotropic": 27.2, "principal_values": [-7.8, -7.5, 96.9]}, {"atom": "O222", "isotope": "O-17", "isotropic": -28.3, "principal_values": [-66.8, -9.2, -8.8]}, {"atom": "Hf25", "isotope": "Hf-177", "isotropic": 26.4, "principal_values": [20.1, 20.2, 38.7]}, {"atom": "O177", "isotope": "O-17", "isotropic": -16.6, "principal_values": [-37.5, -6.2, -6.1]}], "localised_orbitals": [{"eV": 2.38, "spin": "down", "filling": 0.0, "share_on_the_near_atoms": 0.93, "largest_shares": {"N226": 0.58, "O222": 0.1}}], "included_correction_for_periodic_images_eV": 0.0}, {"charge": "−1", "net_spin_moment_mu_B": 0, "atoms": [{"atom": "N226", "bonds_angstrom": {"Hf36": 2.128, "Hf3": 2.133, "Hf25": 2.137, "Hf40": 2.204}, "bond_angles_degrees": [93.5, 100.2, 100.5, 106.6, 116.6, 133.9], "iao_charge": -0.95}], "new_bonds_angstrom": {"Hf3–N226": 2.13, "Hf25–N226": 2.14, "Hf36–N226": 2.13, "Hf40–N226": 2.2}, "largest_move_of_a_host_atom_angstrom": {"within 5 Å": 0.11, "beyond": 0.17}, "localised_orbitals": [{"eV": 0.34, "spin": "both", "filling": 1.0, "share_on_the_near_atoms": 0.82, "largest_shares": {"N226": 0.46, "O222": 0.11}}], "included_correction_for_periodic_images_eV": 0.07, "near_atoms_angstrom": {"N226": [-0.04, 0.06, -0.05], "Hf36": [-1.16, -0.81, 1.54], "Hf3": [0.38, -1.19, -1.72], "Hf40": [1.13, 1.55, 1.08], "Hf25": [-1.58, 1.14, -1.07], "O222": [2.61, 0.16, 0.72], "O177": [-2.64, 0.24, 0.58], "O162": [0.94, -1.64, 2.06], "O78": [-1.45, -0.4, -2.37], "O207": [-0.44, 0.89, 2.67], "O198": [-0.33, 2.85, 0.16], "O80": [1.91, -2.22, -0.82], "O64": [-0.2, 2.07, -2.32], "O109": [2.0, 0.21, -2.39], "O210": [-1.69, -2.57, 0.92], "O50": [2.4, 2.27, -0.42], "Hf24": [2.73, -1.82, 1.09]}}], "higher_forms_with_the_passivant": {"charge +3": {"HSE06": [{"eV_higher": 0.04, "net_spin_moment_mu_B": 0, "new_bonds_angstrom": {"Hf3–N226": 2.84, "Hf9–O100": 2.54, "Hf14–O50": 2.26, "Hf36–O88": 2.3, "Hf36–O179": 2.18, "Hf36–N226": 2.24, "Hf39–O105": 2.35, "O162–N226": 1.51, "O210–N226": 1.41}, "broken_bonds_angstrom": {"Hf9–O204": 3.08, "Hf11–O69": 3.3, "Hf17–O78": 3.33, "Hf20–O50": 3.12, "Hf28–O89": 3.16, "Hf36–O162": 3.03}}], "r²SCAN": [{"eV_higher": 0.11, "net_spin_moment_mu_B": 0, "new_bonds_angstrom": {"Hf3–N226": 2.78, "Hf9–O100": 2.5, "Hf14–O50": 2.24, "Hf36–O88": 2.28, "Hf36–O179": 2.18, "Hf36–N226": 2.27, "Hf39–O105": 2.36, "O162–N226": 1.64, "O210–N226": 1.38}, "broken_bonds_angstrom": {"Hf9–O204": 3.1, "Hf11–O69": 3.29, "Hf17–O78": 3.3, "Hf20–O50": 3.14, "Hf28–O89": 3.15, "Hf36–O162": 3.08}}, {"eV_higher": 0.12, "net_spin_moment_mu_B": 2, "new_bonds_angstrom": {"Hf3–N226": 2.59, "Hf9–O100": 2.54, "Hf14–O50": 2.21, "Hf36–O88": 2.16, "Hf36–O179": 2.1, "Hf39–O105": 2.36, "O210–N226": 1.27}, "broken_bonds_angstrom": {"Hf9–O204": 3.09, "Hf11–O69": 3.29, "Hf17–O78": 3.22, "Hf20–O50": 3.28, "Hf28–O89": 3.13, "Hf35–O43": 2.96, "Hf36–O162": 3.54}}, {"eV_higher": 0.16, "net_spin_moment_mu_B": 0, "new_bonds_angstrom": {"Hf3–N226": 2.23, "Hf9–O100": 2.71, "Hf14–O50": 2.22, "Hf36–O88": 2.2, "Hf36–O179": 2.11, "Hf39–O105": 2.51, "O78–N226": 1.53, "O210–N226": 1.41}, "broken_bonds_angstrom": {"Hf9–O204": 2.98, "Hf11–O69": 3.18, "Hf17–O78": 3.35, "Hf20–O50": 3.1, "Hf28–O89": 3.05, "Hf36–O162": 3.41}}, {"eV_higher": 0.25, "net_spin_moment_mu_B": 0, "new_bonds_angstrom": {"Hf3–N226": 2.21, "Hf9–O100": 2.81, "Hf14–O50": 2.2, "Hf25–N226": 2.13, "Hf36–O88": 2.33, "Hf36–O179": 2.15, "Hf39–O105": 2.36, "Hf40–N226": 2.83, "O64–N226": 1.43, "O78–N226": 1.52}, "broken_bonds_angstrom": {"Hf9–O204": 2.91, "Hf11–O69": 3.31, "Hf17–O78": 3.37, "Hf20–O50": 3.15, "Hf28–O89": 3.13, "Hf36–O162": 3.26}}]}, "charge +2": {"r²SCAN": [{"eV_higher": 0.15, "net_spin_moment_mu_B": 1, "new_bonds_angstrom": {"Hf3–N226": 2.43, "Hf9–O100": 2.46, "Hf14–O50": 2.22, "Hf36–O88": 2.36, "Hf36–O179": 2.18, "Hf36–N226": 2.25, "Hf39–O105": 2.29, "O210–N226": 1.38}, "broken_bonds_angstrom": {"Hf9–O204": 3.1, "Hf11–O69": 3.27, "Hf17–O78": 3.08, "Hf20–O50": 3.2, "Hf28–O89": 3.17, "Hf36–O162": 3.39}}, {"eV_higher": 0.21, "net_spin_moment_mu_B": 1, "new_bonds_angstrom": {"Hf1–N226": 2.17, "Hf9–O100": 2.46, "Hf14–O50": 2.21, "Hf36–O88": 2.31, "Hf36–O179": 2.13, "Hf36–N226": 2.16, "Hf39–O105": 2.38, "O210–N226": 1.38}, "broken_bonds_angstrom": {"Hf9–O204": 3.12, "Hf11–O69": 3.29, "Hf17–O78": 3.84, "Hf20–O50": 3.23, "Hf28–O89": 3.1, "Hf36–O162": 3.4}}, {"eV_higher": 0.59, "net_spin_moment_mu_B": 1, "new_bonds_angstrom": {"Hf3–N226": 2.21, "Hf14–O50": 2.27, "Hf36–N226": 2.42, "Hf39–O105": 2.48, "Hf40–N226": 2.85, "O78–N226": 1.39}, "broken_bonds_angstrom": {"Hf9–O204": 2.86, "Hf10–O220": 2.95, "Hf11–O69": 3.26, "Hf17–O78": 3.67, "Hf20–O50": 3.08, "Hf28–O89": 3.07}}]}, "charge +1": {"HSE06": [{"eV_higher": 0.22, "net_spin_moment_mu_B": 0, "new_bonds_angstrom": {"Hf3–N226": 2.16, "Hf14–O50": 2.28, "Hf25–N226": 2.25, "Hf36–N226": 2.21, "Hf39–O105": 2.56, "Hf40–N226": 2.65, "O78–N226": 1.54}, "broken_bonds_angstrom": {"Hf9–O204": 2.91, "Hf10–O220": 2.97, "Hf11–O69": 3.23, "Hf17–O78": 3.68, "Hf20–O50": 3.04, "Hf28–O89": 3.04}}], "r²SCAN": [{"eV_higher": 0.14, "net_spin_moment_mu_B": 0, "new_bonds_angstrom": {"Hf3–N226": 2.16, "Hf14–O50": 2.28, "Hf25–N226": 2.26, "Hf36–N226": 2.22, "Hf39–O105": 2.54, "Hf40–N226": 2.62, "O78–N226": 1.57}, "broken_bonds_angstrom": {"Hf9–O204": 2.94, "Hf10–O220": 2.91, "Hf11–O69": 3.2, "Hf17–O78": 3.66, "Hf20–O50": 3.03, "Hf28–O89": 3.02}}, {"eV_higher": 0.17, "net_spin_moment_mu_B": 0, "new_bonds_angstrom": {"Hf3–N226": 2.17, "Hf25–N226": 2.24, "Hf36–N226": 2.2, "Hf40–N226": 2.63, "O78–N226": 1.57}, "broken_bonds_angstrom": {"Hf10–O220": 2.94, "Hf11–O69": 2.91, "Hf17–O78": 3.64, "Hf28–O89": 2.91}}, {"eV_higher": 0.28, "net_spin_moment_mu_B": 0, "new_bonds_angstrom": {"Hf3–N226": 2.17, "Hf14–O50": 2.37, "Hf25–N226": 2.11, "Hf36–O88": 2.37, "Hf36–O179": 2.15, "Hf40–N226": 2.26, "O64–N226": 1.55}, "broken_bonds_angstrom": {"Hf11–O69": 2.86, "Hf34–O86": 2.9, "Hf36–O162": 3.27}}, {"eV_higher": 0.41, "net_spin_moment_mu_B": 0, "new_bonds_angstrom": {"Hf3–O210": 2.3, "Hf3–N226": 2.18, "Hf9–O100": 2.7, "Hf14–O50": 2.4, "Hf25–N226": 2.19, "Hf36–O88": 2.41, "Hf36–O179": 2.18, "Hf39–O105": 2.17, "Hf40–N226": 2.2, "O210–N226": 1.49}, "broken_bonds_angstrom": {"Hf1–O210": 3.17, "Hf2–O105": 3.02, "Hf9–O204": 2.87, "Hf11–O69": 2.9, "Hf28–O89": 3.32, "Hf36–O162": 3.41}}]}, "charge 0": {"r²SCAN": [{"eV_higher": 0.21, "net_spin_moment_mu_B": 1, "new_bonds_angstrom": {"Hf3–N226": 2.14, "Hf25–N226": 2.13, "Hf36–O88": 2.41, "Hf36–O179": 2.15, "Hf40–N226": 2.16}, "broken_bonds_angstrom": {"Hf36–O162": 3.31}}]}}, "run_times": ["r²SCAN relaxation in our DFT code, 28 runs (224 to 225 atoms): 109 to 1,344 s each on 16 vCPUs (AMD EPYC, AMD EPYC 9755, Intel Xeon, Intel Xeon 6975P-C).", "search of the defect's forms with the learned potential PET-MAD, 4 runs (224 to 225 atoms): 165 to 495 s each on 16 vCPUs (AMD EPYC, Intel Xeon).", "r²SCAN single point with a search for lower states in our DFT code, 9 runs (224 to 225 atoms): 203 to 2,070 s each on 16 vCPUs (AMD EPYC, AMD EPYC 9755, Intel Xeon).", "r²SCAN rough single points on the proposed forms in our DFT code, 6 runs (224 to 225 atoms): 42 to 369 s each on 16 vCPUs (AMD EPYC, Intel Xeon, Intel Xeon 6975P-C).", "relaxations with a learned potential, and not DFT, 22 runs (224 to 225 atoms): 6 to 18 s each on one shared H100.", "HSE06 relaxation in our DFT code, 5 runs (224 to 225 atoms): 588 to 1,555 s each on 16 vCPUs (AMD EPYC, Intel Xeon, Intel Xeon 6975P-C).", "HSE06 single point with a search for lower states in our DFT code (225 atoms): 48 s on one H200.", "HSE06 relaxation in our DFT code, 3 runs (224 atoms): 739 to 1,433 s each on 32 vCPUs (AMD EPYC).", "HSE06 single point with a search for lower states in our DFT code, 5 runs (224 atoms): 919 to 2,504 s each on 32 vCPUs (AMD EPYC, Intel Xeon).", "r²SCAN relaxation in our DFT code, 36 runs (225 atoms): 12 to 55 s each on one H100.", "r²SCAN single point with a search for lower states in our DFT code, 9 runs (225 atoms): 14 to 50 s each on one H100.", "HSE06 relaxation in our DFT code, 10 runs (225 atoms): 22 to 46 s each on one H100.", "HSE06 single point with a search for lower states in our DFT code, 7 runs (225 atoms): 47 to 53 s each on one H100.", "HISS single point with a search for lower states in our DFT code, 12 runs (224 to 225 atoms): 61 to 93 s each on one H100.", "HISS single point with a search for lower states in our DFT code (225 atoms): 75 s on one H200.", "TASK single point with a search for lower states in our DFT code, 12 runs (224 to 225 atoms): 15 to 27 s each on one H100.", "TASK single point with a search for lower states in our DFT code (225 atoms): 191 s on 16 vCPUs (AMD EPYC)."]}